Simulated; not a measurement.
{"formula": "ScNiBN", "space_group": "P4/nmm", "property": "relaxed structure and formation energy", "method": {"name": "r²SCAN", "program": "dft", "known_error": "On compounds other than oxides and halides in our tests, it missed measured formation enthalpies by 0.06 eV per atom and volumes by 1.6% on average. Its competing phases and elements may have used any of our builds. Put on one zero, their energies agreed within 0.13 meV per atom in nine of ten, but about one magnetic run in fifty ended in another state."}, "notes": ["A learned potential took the relaxation's first steps, and DFT finished it. No distortion of lower symmetry was looked for, except any that an order of spins or orbitals brings, so the crystal may be unstable against one.", "The hull is built from a list of measured and predicted phases of these elements, in the same method. Most of those were relaxed by a learned potential and then loosely by DFT, which in a few left the potential's cell as it was.", "In our tests the cohesive energies of 22 transition metals missed by 0.4 eV per atom on average, and a compound carries its elements' errors in proportion.", "The states at the Fermi level are averaged over about 0.1 eV.", "Our list of phases has no other structure of this formula, so none was compared."], "values": {"formation_energy_eV_per_atom": -1.221, "energy_above_hull_meV_per_atom": 23, "cohesive_energy_eV_per_atom": 6.14, "band_gap_eV": 0.0, "states_at_fermi_level_per_eV_per_atom": 0.36, "unenhanced_sommerfeld_coefficient_mJ_per_K2_per_mol_of_atoms": 0.85, "density_g_per_cm3": 5.32, "volume_Å3_per_atom": 10.03, "magnetic_order": "none", "dimensions_of_bonding": 3, "is_polar": false, "nearest_neighbours_Å": {"B–N": 1.44, "Ni–B": 2.06, "Sc–N": 2.14}, "neighbours": {"Sc": "5 N (1 at 2.14 and 4 at 2.35 Å), 4 B at 2.66 Å, 4 Ni at 2.99 Å and 8 Sc (4 at 3.30 and 4 at 3.31 Å)", "Ni": "4 B at 2.06 Å, 4 Ni at 2.34 Å and 4 Sc at 2.99 Å [NiB₄ tetrahedron]", "B": "1 N at 1.44 Å and 4 Ni at 2.06 Å", "N": "1 B at 1.44 Å and 5 Sc (1 at 2.14 and 4 at 2.35 Å)"}, "lowest_mixture_of_other_formulas": [{"formula": "ScN", "space_group": "Fm-3m", "share_of_atoms": 0.433, "formation_energy_eV_per_atom": -2.18, "structure_is_from": "the Materials Project"}, {"formula": "Ni2B", "space_group": "I4/mcm", "share_of_atoms": 0.35, "formation_energy_eV_per_atom": -0.288, "structure_is_from": "the Materials Project"}, {"formula": "Sc2NiB6", "space_group": "Pbam", "share_of_atoms": 0.15, "formation_energy_eV_per_atom": -0.713, "structure_is_from": "OQMD"}, {"formula": "BN", "space_group": "P6_3/mmc", "share_of_atoms": 0.067, "formation_energy_eV_per_atom": -1.379, "structure_is_from": "the Materials Project"}], "energy_above_that_mixture_meV_per_atom": 23}, "structure": {"origin_choice": 2, "cell": {"a": 3.314, "c": 7.307}, "sites": [["Sc", "2c", 0.25, 0.25, 0.3407], ["Ni", "2a", 0.75, 0.25, 0], ["B", "2c", 0.25, 0.25, 0.8313], ["N", "2c", 0.25, 0.25, 0.6338]], "relaxed_in": "r²SCAN", "before_relaxation": {"source": "a calculated one, made by putting other elements into a structure from the Materials Project or the Crystallography Open Database and relaxing it with the learned potential PET-OMat", "space_group": "P4/nmm", "origin_choice": 2, "cell": {"a": 3.335, "c": 7.32}, "sites": [["Sc", "2c", 0.25, 0.25, 0.3421], ["Ni", "2a", 0.75, 0.25, 0], ["B", "2c", 0.25, 0.25, 0.8325], ["N", "2c", 0.25, 0.25, 0.6341]]}}, "notes_on_the_results": {"notes": ["Through its 5 N, Sc shares edges with 8 Sc, and corners with 4 Sc (Sc–N–Sc 171°). That count leaves out Ni and B.", "The formation energy is relative to hcp Sc (ferromagnetic in r²SCAN, unlike the real metal; the moments lower that metal by about 40 meV per Sc atom), ferromagnetic fcc Ni, α-rhombohedral B and N₂ molecules.", "No lower state came from starting with parallel or opposed spins."]}, "run_times": {"relaxation_and_ground_state": ["The learned potential PET-OMat, first guess at the structure, which DFT may not use (8 atoms): 7 s on 4 vCPUs (AMD EPYC).", "r²SCAN single point, 11 runs: from 6 s (8 atoms, 384 k-points, light settings) to 20 s (16 atoms, 256 k-points, spin-polarised, light settings) on 4 vCPUs (AMD EPYC), summing to 2.1 min.", "r²SCAN single point, 2 runs (16 atoms, spin-polarised, light settings): 9 s (243 k-points) and 10 s (256 k-points) on 16 vCPUs (AMD EPYC).", "r²SCAN relaxation (8 atoms, 486 k-points, 6 steps): 12 s on 4 vCPUs (AMD EPYC).", "r²SCAN single point with band energies (8 atoms, 576 k-points, bands at 234 k-points): 19 s on 4 vCPUs (AMD EPYC).", "Together these used 16 vCPU-minutes."]}}